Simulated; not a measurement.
{"formula": "ZrO2", "space_group": "P4_2/nmc", "property": "point defect", "of": {"defect": "interstitial W"}, "method": {"name": "r²SCAN supercell at one k-point, searched from several starting structures in PBEsol, relaxed in VASP, given its energies by single points in our DFT code, corrected for its size, and set against HSE06's band edges, with VASP's changes of energy in a larger supercell of 144 atoms", "program": "VASP 6.6.1 for the supercells' structures, with our DFT code for their energies, our DFT code for the band edges and the permittivity, and pydefect 0.10.1 for the correction", "known_error": "Twenty-nine levels of Ti to Cu, nearly all in tetrahedral semiconductors, were 0.2 eV from measured ones on average, but both in gaps of over 3.5 eV were 0.8 too high; formation energies were 0.5 eV off for Schottky and Frenkel pairs, nearly all in halides, and a like calculation of neutral oxygen vacancies was 0.8 eV off; those tests had no larger supercell and no 4d or 5d guest. All those tests but the oxygen vacancies' had VASP's energies for the supercells, and not our DFT code's. The cells weren't relaxed again in our DFT code, which would usually change the energies only slightly. A capture's relaxation and emission peak are more sensitive to that."}, "notes": ["Charges from +6 to +2 were calculated, in a supercell of 60 atoms whose images lie 9.6 Å apart. There, at one mean-value k-point, away from Γ, VASP relaxed 13 defect structures with PBEsol, and then, with r²SCAN, the best at each charge that the defect held. A relaxation stops, often at its first step in the second functional, once it is predicted to gain under 4 meV more in the first or 8 meV in the second, and that gain is counted. One that runs out of steps may have up to 50 meV left. The size correction (after Kumagai and Oba) uses a static permittivity of 18 to 75 by axis.", "Spin–orbit coupling is left out, though it is strong in the 5d shell of W, so any level or spin that involves that shell is less sure.", "The remaining notes are on the crystal's structure and ground state.", "The gap in r²SCAN is typically 20 to 30% too narrow, by our tests."], "caution": "Some of these results are doubtful; see the notes after them.", "values": {"host_band_gap_eV": 5.71, "stable_charges": [6, 4, 2], "further_charges_may_be_stable": true, "transition_levels": [{"charges": "+6/+4", "above_valence_band_eV": 2.78, "below_conduction_band_eV": 2.92}, {"charges": "+4/+2", "above_valence_band_eV": 2.97, "below_conduction_band_eV": 2.74}], "formation_energy_with_fermi_level_at_valence_band_top_eV": {"+6": -14.1, "+5": -11.27, "+4": -8.54, "+3": -5.53, "+2": -2.6}, "formation_energy_with_fermi_level_in_mid_gap_eV": 2.88, "growth_for_these_energies": {"favours_the_defect": "most", "chemical_potentials_from_elements_at_0_K_eV": {"W": 0.0}, "in_equilibrium_with": ["elemental W"]}}, "structure": {"origin_choice": 2, "cell": {"a": 3.601, "c": 5.228}, "sites": [["Zr", "2a", 0.75, 0.25, 0.75], ["O", "4d", 0.25, 0.25, 0.0532]], "relaxed_in": "r²SCAN", "starting_structure": "a calculated one from the Materials Project"}, "ground_state": {"method": "r²SCAN", "program": "our DFT code", "energy_above_hull_meV_per_atom": 27, "magnetic_order": "none"}, "notes_on_the_results": {"notes": ["Aligned by the mean electrostatic potential, HSE06's valence-band top lies 0.73 eV below r²SCAN's, and its conduction-band bottom 0.39 eV above r²SCAN's, whose gap is 4.59 eV with the supercell's settings. Unless it is said below, a deep level stays put while those edges move, so its depth changes by that edge's shift.", "The formation energies and levels are from single points in our DFT code with r²SCAN, at the same k-point, on the structures that VASP relaxed: the perfect cell's and the defect's at charges of +6, +5, +4, +3 and +2. The elements' energies are our DFT code's too, as the chemical potentials are. The structures, the spins, the orbitals that decide which states count, the band masses, the changes in the larger supercell and the relaxation that follows a capture are VASP's. So are r²SCAN's own gap and band edges above.", "With r²SCAN, VASP also relaxed the states that are stable or nearly so in a larger supercell, of 144 atoms whose images lie 12.7 Å apart, and corrected them likewise. That changed their energies by −1.07 eV at +6, −0.43 eV at +5, −0.05 eV at +4, −0.06 eV at +3 and 0.00 eV at +2. The results include those changes, while the structures, the relaxation that follows a capture and any other state's energy are the first cell's. Counting from the valence-band top, the first cell alone gave (+6/+5) at 2.20 eV; (+5/+4) at 2.36 eV; (+4/+2) at 2.94 eV; (+2/+1) not settled; (+1/0) not settled. A still larger cell might move (+6/+4) by up to as much again, either way.", "The level (+6/+4) takes more than one electron at once, but there the charge +5 lies 0.05 eV higher, so near that a negative U isn't shown. The level (+4/+2) takes more than one electron at once, but there the charge +3 lies 0.04 eV higher, so near that a negative U isn't shown. It isn't known whether the defect can turn negative.", "At a charge of +4, it has 8 O at 2.09 to 2.13 Å. At a charge of +2, it has 8 O at 2.12 to 2.24 Å. At a charge of +6, it has 6 O at 1.86 to 2.22 Å.", "No figures are given for its capture of an electron at a charge of +6, since the larger supercell changed the energies of the two charges very unequally, but the atoms' relaxation between them was calculated only in the smaller one.", "Where W has a partly filled d or f shell, its levels are less sure, since r²SCAN misplaces such a shell. At a charge of +6 the correction for the cell's size is 3.5 eV. It takes the charge as a point, and hasn't been tested here at so high a charge, so what rests on that state is less sure than usual.", "These further numbers aren't settled. With a calculated band mass of 0.84 free-electron masses, a hydrogen-like model would bind the electron at a charge of +1 by roughly 0.021 eV.", "Whether a charge more negative than +2 is stable isn't known, since that turns on an energy that this method can't give.", "These numbers aren't settled, and are only for information. With the Fermi level at the valence-band top, the formation energy came out at 3.09 eV or less at a charge of +1 and 8.79 eV or less at 0. A bound isn't a run's energy, but that of the next charge with a weakly bound carrier added.", "With the Fermi level less than 2.35 eV above the valence-band top its energy is below zero, so it would form until it had pushed the Fermi level back.", "The size correction reaches 3.5 eV in the first supercell, so the energy at a charge of +6, +5 and +4 is less sure. Each charge's spin was chosen at a k-point that splits degenerate levels, and in PBEsol unless another came close there, so a higher one may be the true one. Only its likeliest places were calculated, so a lower one may have been missed. Only the nearest neighbours are listed, so longer bonds may be left out. HSE06 often makes so wide a gap too narrow, by a few tenths of an eV or, in the widest, by over 2 eV, so levels may lie further from one edge or both than is given, and one just inside the true gap may be missed. The edges' error also passes into the formation energies of charged states, and of those with a shallow or localised carrier.", "This defect has no settled list of stable charges in HSE06, so the functionals aren't compared on those, or on whether it has donor or acceptor levels. The one level that can be compared is (+4/+2): r²SCAN and HSE06 put it 52% and 52% of the way up their gaps, and differ by under 1% of the gap. Levels that aren't settled in HSE06 are left out of this comparison, and the functionals may differ more on those. These results aren't independent: the hybrid starts from r²SCAN's structures and spins and tries no other charge, and r²SCAN takes HSE06's band edges. The defect wasn't calculated in DD-RSH-CAM. The programs differ too, since r²SCAN's energies are our DFT code's and a hybrid's are VASP's, which can account for part of any disagreement. In r²SCAN, the two programs put this defect's levels up to 0.13 eV apart, or 2.3% of the gap.", "The remaining notes are on the crystal's structure and ground state.", "The crystal lies 27 meV per atom above another structure of this formula, a measured one (COD 2300296) in space group P2_1/c."]}, "run_times": {"this_property": ["Our DFT code, r²SCAN single point, 7 runs: from 6 s (6 atoms, 150 k-points) to 58 s (61 atoms, 1 k-point, spin-polarised, charged cell) on 4 vCPUs (Intel Xeon), summing to 3.2 min.", "Our DFT code, HSE06 single point with band energies (6 atoms, 72 k-points, bands at 4 k-points): 11 s on 16 vCPUs (AMD EPYC).", "Our DFT code, r²SCAN single point with band energies (6 atoms, 256 k-points, bands at 4 k-points): 9 s on 4 vCPUs (Intel Xeon).", "Our DFT code, r²SCAN DFPT Γ-point phonons, permittivity and Born charges with their ground state (6 atoms, 150 k-points, further k-points of its own for the field's response): 19 s on 4 vCPUs (AMD EPYC).", "pydefect, finite-size charge corrections, 27 runs: 2 to 4 s each on 4 vCPUs (AMD EPYC), summing to 82 s.", "Its runs, timed or not, include those on the perfect crystal, and any on an element, but not those behind its hull of competing phases."]}}